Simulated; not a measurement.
{"formula": "Cs2PaIBr5", "space_group": "I4mm", "property": "Bader charges", "method": {"name": "r²SCAN+rVV10, with Bader's analysis of the density", "program": "our DFT code", "known_error": "In our tests on over 100 crystals, our DFT code's and VASP's mean charges of an element differed by 0.01 e in the median, and by about 0.3 e at most, in perchlorates, where our DFT code's match a calculation with all the electrons."}, "notes": ["A Bader charge is not an oxidation state: in a salt it's usually smaller, and in an alloy it also counts how the atoms share the space.", "Our own script averages the atoms' charges, and gives any maximum of the density on a bond between two like atoms of a non-metal or metalloid to those atoms.", "The values leave out spin–orbit coupling.", "The remaining notes are on the crystal's structure and ground state.", "Few compounds of Pa have been made, so a missing competing phase is likelier than usual.", "A partly filled 5f shell has several states in r²SCAN, and a calculation can end in one that is up to 0.1 eV per atom above the lowest, with another gap and another ranking of the magnetic orders.", "r²SCAN puts the filled 5f levels of protactinium too high and the empty ones too low, so the real gap may be much wider than r²SCAN's, as it was by 1.5 to 2 eV in our tests of three dioxides.", "With spin–orbit coupling a gap in r²SCAN+rVV10 is usually too narrow, so it needn't be nearer the real one than the gap without.", "r²SCAN+rVV10 can choose the wrong magnetic order, or give one to a crystal that really has none."], "caution": "The crystal's structure or ground state is in some doubt; see the notes after the results.", "values": {"mean_charges_e": {"Cs": 0.86, "Pa": 2.26, "I": -0.62, "Br": -0.67}, "mean_basin_volumes_Å3": {"Cs": 40.1, "Pa": 20.6, "I": 47.9, "Br": 40.6}}, "structure": {"cell": {"a": 7.898, "c": 11.294}, "sites": [["Cs", "4b", 0, 0.5, 0], ["Pa", "2a", 0, 0, 0.2475], ["I", "2a", 0, 0, 0.516], ["Br", "2a", 0, 0, -0.0001], ["Br", "8c", 0.2498, 0.2498, 0.2533]], "relaxed_in": "r²SCAN+rVV10", "starting_structure": "a calculated one from the Alexandria database"}, "ground_state": {"method": "r²SCAN+rVV10", "program": "our DFT code", "energy_above_hull_meV_per_atom": 5, "magnetic_order": "antiferromagnetic", "kind_of_order_is_decided_in_this_method": false}, "notes_on_the_results": {"notes": ["The remaining notes are on the crystal's structure and ground state.", "The ground state's moments on protactinium are the spins alone, without the orbital moments that spin–orbit coupling brings. The real moments on protactinium, and their order, may be quite different, or they may vanish.", "The magnetic order is undecided, since the lowest states are too close to rank with confidence. The spins lie 7.9 Å or more apart and hardly couple, so they would be paramagnetic at all but the lowest temperatures.", "The gap depends on the order: in r²SCAN+rVV10 and on the same k-points, another state, with a net moment of 1.0 μB per formula unit, has a gap that is 0.08 eV narrower."]}, "run_times": {"this_property": ["Our DFT code, r²SCAN+rVV10 single point with Bader charges (18 atoms, 64 k-points, spin-polarised): 48 s on 16 vCPUs (AMD EPYC)."]}}